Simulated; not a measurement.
{"material": "Cmcm ZrSi₂(010) on I4/mmm ZrAl₃(001)", "family": "joints between two conductors", "design": {"substrate": "ZrAl3", "film": "ZrSi2", "fit": 1}, "method": "One abrupt interface between two stoichiometric slabs in vacuum, at 0 K, with the film strained to the substrate. Indices are on the axes of each space group's standard setting. Each crystal was relaxed beforehand in r²SCAN+rVV10 in VASP. The learned potential PET-MAD ranked its faces and endings, and with D3 chose the arrangement, and but for magnetic metals and some other magnets set the film's thinning and inner displacements and each slab's far face, which DFT holds as they are. r²SCAN+rVV10 in our DFT code (PAW, 480 eV, dipole correction) relaxed up to 6 Å on each side of the interface, and the same atoms of each slab alone, for up to three pairs of endings. The values are those of the pair with the highest work of separation less the cost of its two cuts, which is the potential's less what the bare slabs gain in DFT.", "check_against_measurements": {"summary": "The works were compared with published values for 30 pairs. The 6 pairs of solid elements, whose values rest on estimated surface energies, were 0.27 J/m² off (root mean square), but the 24 of a metal on a carbide, nitride or boride, mostly measured as liquid drops and then raised by 28% (the median by which the solid metals' calculated surface energies exceed their liquids' measured surface tensions), were 1.3 J/m² too high on average, and their differences hardly beat predicting none (1.15 against 1.26 J/m²). The work functions of 41 faces, nearly all of elements, were 0.31 eV off, and 0.11 eV too low on average. Works between other compounds, and the distance, are unchecked. About a fifth of the library was added after this comparison: most of its magnets, ordered alloys and semimetals, every crystal of over 24 atoms, and those with Pr, Nd or a noble gas.", "properties": {"work of separation": {"bar": "missed, with an error in a change of 1.18 J/m², against a bar of 0.45 and 1.44 for predicting no change", "least_change_taken_as_resolved": "1.45 J/m²"}, "contact potential": {"bar": "missed, with an error in a change of 0.41 eV, against a bar of 0.30 and 0.82 for predicting no change", "least_change_taken_as_resolved": "0.45 eV"}}}, "warnings": ["Nothing tests how far the two crystals would react in time, or whether this interface could be grown. Other faces, endings or oxygen contents can give very different values."], "substrate": {"formula": "ZrAl3", "space_group": "I4/mmm", "lattice_lengths_A": [3.994, 3.994, 17.179], "face": "(001)", "cells_in_the_ending": 1, "outer_planes_before_relaxing": "ZrAl, Al₂ at 2.2 Å", "on_the_relaxed_bare_face": "each element's outermost atom lies at a depth of 0.0 Å for Al and 0.1 Å for Zr", "bare_work_function_eV": 4.23}, "film": {"formula": "ZrSi2", "space_group": "Cmcm", "lattice_lengths_A": [3.682, 14.811, 3.664], "face": "(010)", "cells_in_the_ending": 1, "outer_planes_before_relaxing": "Si, Zr at 0.8 Å, Si₂ at 2.9 Å", "on_the_relaxed_bare_face": "each element's outermost atom lies at a depth of 0.0 Å for Si and 0.7 Å for Zr", "note": "The lattice lengths are the unstrained crystal's, and the bare levels the strained film's.", "bare_work_function_eV": 4.37}, "fit": "5 cells of ZrSi₂(010) on 4 of ZrAl₃(001), with [201] along [010], in 63.8 Å² and 124 atoms; the film is strained by −2.5% and −3.0% in the plane and +2.5% along its normal", "values": {"work_of_separation_J_per_m2": 3.02, "shortest_distance_across_A": 2.47, "contact_potential_eV": 0.15}, "standard_errors": {"work_of_separation_J_per_m2": 0.07, "contact_potential_eV": 0.53, "shortest_distance_across_A": 0.05}, "definitions": {"work_of_separation_J_per_m2": "The energy to part the interface into two relaxed slabs, with the film still strained.", "shortest_distance_across_A": "The shortest distance between an atom of the substrate and one of the film.", "contact_potential_eV": "The film's work function less the substrate's, on the bare faces that join.", "standard_errors": "Rough allowances for tied endings, a field in a slab, charge in r²SCAN's bands or a semimetal's gap on the k-mesh. They aren't statistical, and leave out the method's own error."}, "search": ["the learned potential PET-MAD, with D3's dispersion, relaxed 48 placings of 6 pairs of endings, and has a work of separation of 3.15 J/m² for this one", "ZrAl₃ ends, before relaxing and in one cell of its face, in ZrAl, Al₂ at 2.2 Å", "ZrSi₂ ends, before relaxing and in one cell of its face, in Si, Zr at 0.8 Å, Si₂ at 2.9 Å"], "other_endings": ["in the same DFT with ZrSi₂ ending in Si₂, Zr at 2.1 Å, Si at 2.9 Å, which ranks 0.02 J/m² behind: contact potential +1.21 eV and work of separation 3.12 J/m², with a bare work function of 5.43 eV for ZrSi₂ and Si–Al nearest across (its joined cell's furthest atom, of Zr, moved 0.25 Å)", "in the same DFT with ZrAl₃ ending in Al₂, ZrAl at 2.2 Å, which ranks 0.12 J/m² behind: contact potential +0.11 eV and work of separation 2.88 J/m², with a bare work function of 4.26 eV for ZrAl₃ and Si–Al nearest across (its joined cell's furthest atom, of Al, moved 0.68 Å)", "another pair of endings ties with the first, in this ranking or in the potential's alone, so its values could have come first"], "bonding": "shortest distance across 2.47 Å (Si–Al, the film's atom first); contacts within 1.17 times their covalent radii and 0.7 Å of both atoms' shortest: Si–Al 6.3 per nm² at 2.47 Å, Si–Zr 14.1 per nm² at 2.64–3.02 Å, Zr–Zr 1.6 per nm² at 3.08 Å", "structure": {"cell_A": [[7.988, 0.0, 0.0], [0.0, 7.988, 0.0], [0.0, 0.0, 44.8]], "symbols": "Al Al Al Zr Al Al Zr Al Al Al Al Zr Al Al Zr Al Al Al Al Zr Al Al Zr Al Al Al Al Zr Al Al Zr Al Al Al Al Zr Al Al Zr Al Al Al Al Zr Al Al Zr Al Al Al Al Zr Al Al Zr Al Al Al Al Zr Al Al Zr Al Si Zr Si Si Zr Si Si Zr Si Si Zr Si Si Zr Si Si Zr Si Si Zr Si Si Zr Si Si Zr Si Si Zr Si Si Zr Si Si Zr Si Si Zr Si Si Zr Si Si Zr Si Si Zr Si Si Zr Si Si Zr Si Si Zr Si Si Zr Si", "substrate_atoms": 64, "positions_from_the_learned_potential_A": [[1.99, 3.99, 7.19], [3.99, 2.0, 7.19], [7.98, 7.99, 9.29], [1.99, 2.0, 9.39], [3.99, 2.0, 11.42], [1.99, 3.99, 11.42], [2.0, 2.0, 13.44], [3.99, 3.99, 13.55], [3.99, 2.0, 15.69], [2.0, 3.99, 15.69], [2.0, 2.0, 17.78], [3.99, 4.0, 17.95], [2.01, 7.98, 19.95], [0.02, 2.02, 19.97], [7.99, 7.99, 21.97], [2.0, 2.06, 21.9], [1.99, 7.99, 7.19], [3.99, 5.99, 7.19], [7.98, 3.99, 9.29], [1.99, 5.99, 9.39], [3.99, 5.99, 11.42], [1.99, 7.99, 11.42], [2.0, 5.99, 13.44], [3.99, 7.99, 13.55], [3.99, 5.99, 15.69], [2.0, 7.99, 15.69], [2.0, 5.99, 17.78], [3.99, 0.0, 17.94], [1.97, 4.02, 19.97], [7.96, 5.97, 19.97], [0.0, 4.0, 22.18], [1.94, 6.0, 21.89], [5.99, 3.99, 7.19], [7.98, 2.0, 7.19], [3.99, 7.99, 9.29], [5.99, 2.0, 9.39], [7.98, 2.0, 11.42], [5.99, 3.99, 11.42], [5.99, 2.0, 13.44], [7.99, 3.99, 13.55], [7.99, 2.0, 15.69], [5.99, 3.99, 15.69], [5.99, 2.0, 17.78], [0.0, 4.0, 17.93], [5.98, 0.01, 19.95], [3.98, 1.99, 19.95], [3.99, 0.0, 22.08], [6.05, 2.0, 21.9], [5.99, 7.99, 7.19], [7.98, 5.99, 7.19], [3.99, 3.99, 9.29], [5.99, 5.99, 9.39], [7.98, 5.99, 11.42], [5.99, 7.99, 11.42], [5.99, 5.99, 13.44], [7.99, 7.99, 13.55], [7.99, 5.99, 15.69], [5.99, 7.99, 15.69], [5.99, 5.99, 17.78], [0.0, 0.0, 17.95], [6.02, 3.97, 19.97], [4.0, 6.0, 19.95], [4.0, 3.99, 21.97], [5.99, 5.93, 21.9], [5.59, 0.8, 37.61], [0.0, 0.0, 36.93], [6.4, 7.19, 34.79], [7.19, 1.6, 34.79], [5.59, 0.8, 32.63], [0.0, 0.0, 31.77], [3.99, 7.99, 30.23], [6.39, 7.19, 29.37], [4.8, 6.36, 27.22], [5.62, 0.81, 27.22], [7.21, 1.56, 25.01], [6.24, 7.25, 23.99], [2.4, 7.19, 37.61], [4.8, 6.39, 36.93], [3.2, 5.59, 34.79], [4.0, 0.0, 34.79], [2.4, 7.19, 32.63], [4.8, 6.39, 31.77], [0.8, 6.39, 30.23], [3.2, 5.59, 29.37], [1.6, 4.8, 27.19], [2.36, 7.18, 27.22], [3.99, 0.0, 25.24], [3.25, 5.74, 23.99], [7.19, 5.59, 37.61], [1.6, 4.79, 36.93], [0.0, 4.0, 34.79], [0.8, 6.39, 34.79], [7.19, 5.59, 32.63], [1.6, 4.79, 31.77], [5.59, 4.79, 30.23], [0.0, 3.99, 29.37], [6.38, 3.19, 27.19], [7.18, 5.6, 27.19], [0.78, 6.43, 25.01], [7.98, 4.0, 24.95], [4.0, 4.0, 37.61], [6.39, 3.2, 36.93], [4.8, 2.4, 34.79], [5.59, 4.79, 34.79], [4.0, 3.99, 32.63], [6.39, 3.2, 31.77], [2.4, 3.19, 30.23], [4.79, 2.4, 29.37], [3.19, 1.63, 27.22], [3.99, 3.99, 27.18], [5.55, 4.77, 25.01], [4.73, 2.24, 23.99], [0.8, 2.4, 37.61], [3.2, 1.6, 36.93], [1.6, 0.8, 34.79], [2.4, 3.2, 34.79], [0.8, 2.4, 32.63], [3.2, 1.6, 31.77], [7.19, 1.6, 30.23], [1.6, 0.8, 29.37], [7.99, 0.0, 27.18], [0.81, 2.39, 27.19], [2.44, 3.22, 25.01], [1.75, 0.74, 23.99]], "relaxed_positions_A": [[1.99, 3.99, 7.19], [3.99, 2.0, 7.19], [7.98, 7.99, 9.29], [1.99, 2.0, 9.39], [3.99, 2.0, 11.42], [1.99, 3.99, 11.42], [2.0, 2.0, 13.44], [3.99, 3.99, 13.55], [3.99, 2.0, 15.69], [2.0, 3.99, 15.69], [2.0, 2.0, 17.83], [3.99, 3.99, 17.94], [2.01, 7.97, 19.97], [0.04, 2.01, 19.99], [7.99, 7.99, 22.05], [2.0, 2.06, 21.95], [1.99, 7.99, 7.19], [3.99, 5.99, 7.19], [7.98, 3.99, 9.29], [1.99, 5.99, 9.39], [3.99, 5.99, 11.42], [1.99, 7.99, 11.42], [2.0, 5.99, 13.44], [3.99, 7.99, 13.55], [3.99, 5.99, 15.69], [2.0, 7.99, 15.69], [2.0, 5.99, 17.83], [3.99, 0.0, 17.93], [1.99, 4.03, 19.99], [7.95, 5.98, 19.99], [-0.0, 3.99, 22.24], [1.93, 6.0, 21.95], [5.99, 3.99, 7.19], [7.98, 2.0, 7.19], [3.99, 7.99, 9.29], [5.99, 2.0, 9.39], [7.98, 2.0, 11.42], [5.99, 3.99, 11.42], [5.99, 2.0, 13.44], [7.99, 3.99, 13.55], [7.99, 2.0, 15.69], [5.99, 3.99, 15.69], [5.99, 2.0, 17.83], [-0.0, 3.99, 17.95], [5.98, 0.02, 19.97], [3.97, 1.98, 19.97], [3.99, 0.0, 22.17], [6.06, 1.99, 21.95], [5.99, 7.99, 7.19], [7.98, 5.99, 7.19], [3.99, 3.99, 9.29], [5.99, 5.99, 9.39], [7.98, 5.99, 11.42], [5.99, 7.99, 11.42], [5.99, 5.99, 13.44], [7.99, 7.99, 13.55], [7.99, 5.99, 15.69], [5.99, 7.99, 15.69], [5.99, 5.99, 17.83], [-0.0, 0.0, 17.94], [6.0, 3.96, 19.99], [4.02, 6.01, 19.97], [3.99, 3.99, 22.05], [5.99, 5.93, 21.95], [5.59, 0.8, 37.66], [0.0, 0.0, 36.97], [6.39, 7.19, 34.84], [7.19, 1.6, 34.84], [5.59, 0.8, 32.68], [0.0, 0.0, 31.82], [3.99, 7.99, 30.28], [6.39, 7.19, 29.42], [4.8, 6.37, 27.26], [5.61, 0.8, 27.26], [7.2, 1.56, 25.04], [6.26, 7.23, 24.02], [2.4, 7.19, 37.66], [4.79, 6.39, 36.97], [3.2, 5.59, 34.84], [4.0, 0.0, 34.84], [2.4, 7.19, 32.68], [4.79, 6.39, 31.82], [0.8, 6.39, 30.28], [3.19, 5.59, 29.42], [1.6, 4.81, 27.22], [2.37, 7.18, 27.26], [3.99, 0.0, 25.26], [3.24, 5.73, 24.02], [7.19, 5.59, 37.66], [1.6, 4.8, 36.97], [0.0, 4.0, 34.84], [0.8, 6.39, 34.84], [7.19, 5.59, 32.68], [1.6, 4.79, 31.82], [5.59, 4.79, 30.28], [-0.0, 3.99, 29.42], [6.38, 3.18, 27.22], [7.18, 5.6, 27.22], [0.79, 6.43, 25.04], [7.99, 3.99, 24.88], [3.99, 4.0, 37.66], [6.39, 3.2, 36.97], [4.8, 2.4, 34.84], [5.59, 4.8, 34.84], [3.99, 4.0, 32.68], [6.39, 3.2, 31.82], [2.4, 3.2, 30.28], [4.79, 2.4, 29.42], [3.19, 1.62, 27.26], [3.99, 3.99, 27.22], [5.56, 4.78, 25.04], [4.75, 2.26, 24.02], [0.8, 2.4, 37.66], [3.2, 1.6, 36.97], [1.6, 0.8, 34.84], [2.4, 3.2, 34.84], [0.8, 2.4, 32.68], [3.2, 1.6, 31.82], [7.19, 1.6, 30.28], [1.6, 0.8, 29.42], [7.99, 0.0, 27.22], [0.81, 2.39, 27.22], [2.43, 3.21, 25.04], [1.73, 0.76, 24.02]], "largest_force_eV_per_A": 0.017}, "run_times": ["structure search with the learned potential PET-MAD and D3 (124 atoms): 196 s on 16 vCPUs (AMD EPYC).", "r²SCAN+rVV10 relaxation of a slab in our DFT code, 7 runs (60 to 124 atoms): 32 to 390 s each on 16 vCPUs (AMD EPYC, Intel Xeon).", "r²SCAN+rVV10 single point of a slab in our DFT code, 7 runs (60 to 124 atoms): 22 to 185 s each on 16 vCPUs (AMD EPYC, Intel Xeon)."]}